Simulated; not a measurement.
{"formula": "BaTa2As2", "space_group": "I4/mmm", "property": "orbital make-up of the electronic states", "method": {"name": "r²SCAN, with Löwdin's projections of the states", "program": "our DFT code", "known_error": "In our tests on 61 crystals, our DFT code and VASP agreed within 0.05 eV on a centre and 1 point on a share nine times in ten, but another choice of orbitals often changes a share by 10 to 60% of itself, and typically moves a centre by 0.1 eV, or by 0.3 for an early metal's d and 0.7 for a metal's p."}, "notes": ["Our DFT code projects the states on free atoms' orbitals, made orthogonal by Löwdin's method, and our own script averages over energy, so counts and shares are approximate.", "A shell's centre is the mean energy of the middle 80% of its filled states, over all its element's atoms, and its marks are the means around their 10% and 90% points. Its count includes its share of the bonds, so a formally empty shell has one too.", "Energies are from the Fermi level, and states are counted down to −17 eV. A shell may have gaps between its marks, so its centre is a mean and needn't be a level. Weight in a distant band can pull a mark far out, and the centre too.", "Densities of states are of both spins, and are converged to about 5%, except beside narrow peaks and in dips. Those at the Fermi level are averaged over about 0.1 eV, so beside a steep edge they take in its tail.", "The rest of the states lies in shells that aren't named, such as most elements' outer s, or in no orbital, as between the atoms. Most metals' empty p shells aren't projected on, so their neighbours' counts and shares take in part of that weight.", "The empty d shell of Ba is projected on for the shares, and not for the counts.", "The d shell of Ba is wide enough to take in part of the neighbours' states, so its weight at the Fermi level can be too high.", "These states are calculated without spin–orbit coupling, which would split Ba 5p and Ta 5d."], "values": {"filled_shells": {"Ba 5p": {"electrons_per_atom": 6.0, "centre_eV": -13.95, "lower_mark_eV": -14.4, "upper_mark_eV": -13.0}, "Ta 5d": {"electrons_per_atom": 4.1, "centre_eV": -2.21, "lower_mark_eV": -6.1, "upper_mark_eV": -0.5}, "As 4s": {"electrons_per_atom": 1.6, "centre_eV": -11.33, "lower_mark_eV": -12.3, "upper_mark_eV": -7.7}, "As 4p": {"electrons_per_atom": 4.0, "centre_eV": -3.42, "lower_mark_eV": -5.1, "upper_mark_eV": -1.6}}, "states_at_the_fermi_level_per_eV_per_atom": 0.42, "mean_states_per_eV_per_atom_in_ranges_from_the_fermi_level": {"−1.5 to 0 eV": 0.69, "−0.3 to 0 eV": 0.43, "0 to 0.3 eV": 0.38, "0 to 1.5 eV": 0.35}, "shares_at_the_fermi_level_percent": {"Ta 5d": 70, "As 4p": 18, "Ba 5d": 7, "As 4s": 1, "the rest": 4}, "states_at_the_fermi_level_per_eV_per_atom_of_its_element": {"Ba 5d": 0.15, "Ta 5d": 0.73, "As 4s": 0.016, "As 4p": 0.18}}, "structure": {"cell": {"a": 4.033, "c": 14.371}, "sites": [["Ba", "2a", 0, 0, 0], ["Ta", "4d", 0, 0.5, 0.25], ["As", "4e", 0, 0, 0.3707]], "relaxed_in": "r²SCAN", "starting_structure": "a calculated one from the Alexandria database"}, "ground_state": {"method": "r²SCAN", "program": "our DFT code", "energy_above_hull_meV_per_atom": 45, "magnetic_order": "none"}, "notes_on_the_results": {"notes": ["Within 1.5 eV of the Fermi level the density of states, per eV and atom and averaged over about 0.1 eV, is highest (1.07) at −0.95 eV. It stays above half of that from −1.53 to −0.58 eV, which reaches beyond those 1.5 eV. Within 1.5 eV of the Fermi level it is lowest (0.26) at +1.20 eV."]}, "run_times": {"this_property": ["Our DFT code, r²SCAN single point with density of states, 2 runs (5 atoms, 9×9×9 k-mesh, 17×17×17 k-mesh for the density of states): 15 to 16 s each on 16 vCPUs (AMD EPYC).", "Of these, the runs added for the analysis of the shells (methods run: r²SCAN) used 4.3 vCPU-minutes.", "Of these, the runs added for the analysis of the Fermi level (methods run: r²SCAN) used 4.0 vCPU-minutes.", "A calculation may also rest on runs that weren't added for it."]}}